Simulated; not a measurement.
{"material": "Bi(0001) on MgCO₃(10−14) (calcite structure)", "family": "metal films on oxides and halides", "design": {"metal": "Bi(0001)", "substrate": "MgCO3(10-14)"}, "interface": "Bi(0001) on MgCO₃(10−14) (calcite structure)", "metal_structure": "α-arsenic", "model": "A clean film on a clean face, at 0 K. It is strained to a common cell with at least six of its atoms to a layer, and never to a smaller one or a multiple of that, even where the two lattices match, so it usually meets the face at many different sites. The work of adhesion is the work to part them, or twice the metal's surface energy if that is less. The contact angle follows from it by the Young–Dupré equation.", "method": "r²SCAN+rVV10 with PAW at 450 eV, in the DFT code. The learned potential PET-MAD searched for the face's reconstruction and the film's placing, and DFT relaxed the lowest that it found, with the ceramic's lower half held and the film's outer layers rigid. There is no dipole correction. Each material's crystal and surface energy, and an insulator's band edges, were calculated once beforehand, and aren't among this design's timed runs.", "check_against_measurements": {"summary": "The work of adhesion was compared with published wetting, mostly read at second hand (Harding 1970, Ogino 1973, Li 1992, Gladkikh 2015, and others). Nearly all is of liquid drops, whose works were divided by 0.78, the median ratio of the liquids' measured tensions to the calculated surface energies. On 46 pairs, changes were 0.73 J/m² off, against 0.84 for predicting none, but changes of substrate alone were no better than predicting none, and Fe, Co and Ni on silica came out about 1 J/m² too low. So the least change is supported only for a change of metal. A single contact angle, fitted to all pairs, does better, at 0.60. Pairs that reacted in the laboratory were left out, though some are allowed here, such as Ti on MgO. The angle was not scored, and the height and the barrier are unchecked. Three pairs that were found later, on Y₂O₃ and BaTiO₃, were missed by 0.4 to 0.6 J/m², and leave those figures nearly as they are. Only 16 of the listed crystals were compared, so the rest are unchecked, as are films of Sb, Bi and compounds.", "properties": {"work of adhesion": {"bar": "missed, with an error in a change of 0.73 J/m² where at most 0.45 was allowed, and 73% of signs right where 80% were needed", "least_change_taken_as_resolved": "0.8 J/m²"}}, "failed": {"a work of adhesion's change between two substrates": "an error in a change of 0.68 J/m², against a bar of 0.45 and 0.60 for predicting no change"}}, "known_limit": "The work to part is the strained film's, while the metal's surface energy is the unstrained one. The contact angle, the cap on the work of adhesion and any interface energy therefore mix the two, and may be biased where the strain changes the film's area by over 5%, as it does in this cell. The size of that bias wasn't calculated.", "warnings": ["To fit the cell, the film is strained by over 7% in one direction, far more than a thick film would hold. The work to part is that strained film's, while the metal's surface energy, which sets the contact angle and caps the work of adhesion, is the unstrained one.", "There is no spin–orbit coupling, which weakens the bonds of metallic bismuth, and lowers the conduction edge of a compound of lead or bismuth."], "work_of_adhesion_J_per_m2": 0.26, "work_to_part_J_per_m2": 0.26, "work_to_part_before_sides_relax_J_per_m2": 0.27, "work_to_part_by_PET_MAD_J_per_m2": 0.12, "given_back_as_sides_relax_J_per_m2": {"film": 0.0, "ceramic": 0.0}, "contact_angle_degrees": 99, "metal_surface_energy_J_per_m2": 0.31, "ceramic_surface_energy_mean_of_both_faces_J_per_m2": 0.78, "first_layer_above_highest_ceramic_atom_angstrom": 2.8, "first_layer_to_nearest_ceramic_atom": {"Bi–O": {"least_angstrom": 3.28, "mean_angstrom": 3.47, "film_atoms": 7, "film_atoms_near_the_least": 6, "near_means_within_angstrom": 0.35}, "Bi–Mg": {"least_angstrom": 3.57, "mean_angstrom": 3.99, "film_atoms": 7, "film_atoms_near_the_least": 4, "near_means_within_angstrom": 0.35}, "Bi–C": {"least_angstrom": 3.65, "mean_angstrom": 3.89, "film_atoms": 7, "film_atoms_near_the_least": 5, "near_means_within_angstrom": 0.35}}, "in_the_top_angstrom_of_a_cell_of_the_bare_face": "4 O, 2 C and 2 Mg", "area_angstrom2": 134.7, "film_principal_strains": [0.0905, -0.0027], "angle_as_laid_between_film_shortest_in_plane_bond_and_face_shortest_repeat_degrees": 0.0, "k_mesh": [6, 1, 1], "electron_barrier_with_HSE06_edges_eV": 2.84, "ceramic_HSE06_gap_on_its_mesh_eV": 7.18, "barrier_range_over_the_middle_atoms_eV": 0.16, "barrier_definition": "The bulk's HSE06 conduction edge, lined up on the electrostatic potential at the slab's middle atoms, less the slab's r²SCAN+rVV10 Fermi level. The range is the span of those atoms' line-ups. That span is between single sites of a thin, relaxed slab, and isn't the mean's error. In 173 test designs the innermost atoms alone moved the mean by at most about 0.25 eV.", "bulk_HSE06_and_r2SCAN_edges_seconds_on_16_CPUs": 46, "crystals": ["MgCO₃ is indexed in R-3c, with a = 4.626 Å, c = 14.847 Å, as DFT relaxed it. It started from the Crystallography Open Database's entry 9000971, which PET-MAD relaxed first.", "Bi is indexed in R-3m, with a = 4.521 Å, c = 12.034 Å, as DFT relaxed it. It started from the Crystallography Open Database's entry 9009658, which PET-MAD relaxed first."], "structure_relaxed_by_PET_MAD": {"cell_angstrom": [[-2.48, 3.904, 0.0], [-24.586, -15.618, 0.0], [0.0, 0.0, 33.241]], "elements": ["O", "O", "O", "O", "O", "O", "O", "O", "Mg", "Mg", "Mg", "Mg", "C", "C", "C", "C", "Mg", "Mg", "Mg", "Mg", "O", "O", "O", "O", "C", "C", "C", "C", "O", "O", "O", "O", "O", "O", "O", "O", "O", "O", "O", "O", "O", "O", "O", "O", "O", "O", "O", "O", "Mg", "Mg", "Mg", "Mg", "C", "C", "C", "C", "Mg", "Mg", "Mg", "Mg", "C", "C", "C", "C", "O", "O", "O", "O", "O", "O", "O", "O", "O", "O", "O", "O", "O", "O", "O", "O", "O", "O", "O", "O", "O", "O", "O", "O", "Mg", "Mg", "Mg", "Mg", "C", "C", "C", "C", "Mg", "Mg", "Mg", "Mg", "C", "C", "C", "C", "O", "O", "O", "O", "O", "O", "O", "O", "O", "O", "O", "O", "O", "O", "O", "O", "O", "O", "O", "O", "O", "O", "O", "O", "Mg", "Mg", "Mg", "Mg", "C", "C", "C", "C", "Mg", "Mg", "Mg", "Mg", "C", "C", "C", "C", "O", "O", "O", "O", "O", "O", "O", "O", "O", "O", "O", "O", "O", "O", "O", "O", "Bi", "Bi", "Bi", "Bi", "Bi", "Bi", "Bi", "Bi", "Bi", "Bi", "Bi", "Bi", "Bi", "Bi", "Bi", "Bi", "Bi", "Bi", "Bi", "Bi", "Bi", "Bi", "Bi", "Bi", "Bi", "Bi", "Bi", "Bi", "Bi", "Bi", "Bi", "Bi", "Bi", "Bi", "Bi", "Bi", "Bi", "Bi", "Bi", "Bi", "Bi", "Bi"], "positions_angstrom": [[-5.08, 0.361, 5.5], [-11.227, -3.544, 5.5], [-17.373, -7.448, 5.5], [-23.52, -11.353, 5.5], [-1.242, 1.107, 5.5], [-7.388, -2.798, 5.5], [-13.534, -6.702, 5.5], [-19.681, -10.607, 5.5], [-6.741, 1.158, 6.334], [-12.888, -2.746, 6.334], [-19.034, -6.651, 6.334], [-25.18, -10.555, 6.334], [-4.025, 0.232, 6.169], [-10.171, -3.673, 6.169], [-16.318, -7.577, 6.169], [-22.464, -11.482, 6.169], [-1.225, -0.736, 6.333], [-7.371, -4.64, 6.333], [-13.518, -8.545, 6.333], [-19.664, -12.449, 6.333], [-7.746, -0.684, 6.12], [-13.892, -4.589, 6.12], [-20.038, -8.493, 6.12], [-26.185, -12.398, 6.12], [-7.056, -1.788, 6.169], [-13.202, -5.692, 6.169], [-19.348, -9.597, 6.169], [-25.495, -13.501, 6.169], [-3.32, -0.862, 6.12], [-9.466, -4.767, 6.12], [-15.612, -8.671, 6.12], [-21.759, -12.576, 6.12], [-6.007, -1.824, 6.952], [-12.153, -5.728, 6.952], [-18.299, -9.633, 6.952], [-24.446, -13.537, 6.952], [-3.612, 1.196, 6.953], [-9.758, -2.708, 6.953], [-15.904, -6.612, 6.953], [-22.051, -10.517, 6.953], [-1.302, -0.053, 8.246], [-7.448, -3.957, 8.246], [-13.595, -7.862, 8.246], [-19.741, -11.766, 8.246], [-6.155, 0.797, 8.247], [-12.302, -3.108, 8.247], [-18.448, -7.012, 8.247], [-24.594, -10.917, 8.247], [-3.045, 0.823, 8.938], [-9.191, -3.082, 8.938], [-15.338, -6.986, 8.938], [-21.484, -10.891, 8.938], [-0.252, -0.156, 8.981], [-6.398, -4.06, 8.981], [-12.545, -7.964, 8.981], [-18.691, -11.869, 8.981], [-6.103, -1.153, 8.938], [-12.25, -5.058, 8.938], [-18.396, -8.962, 8.938], [-24.542, -12.867, 8.938], [-5.802, 1.791, 8.982], [-11.948, -2.114, 8.982], [-18.094, -6.018, 8.982], [-24.241, -9.923, 8.982], [-4.01, -1.031, 8.958], [-10.156, -4.935, 8.958], [-16.303, -8.84, 8.958], [-22.449, -12.744, 8.958], [-2.045, 2.665, 8.958], [-8.191, -1.239, 8.958], [-14.338, -5.144, 8.958], [-20.484, -9.048, 8.958], [-4.763, 1.694, 9.723], [-10.909, -2.211, 9.723], [-17.055, -6.115, 9.723], [-23.202, -10.02, 9.723], [-6.044, -3.079, 9.723], [-12.191, -6.983, 9.723], [-18.337, -10.888, 9.723], [-24.483, -14.792, 9.723], [-2.44, 0.446, 10.931], [-8.584, -3.461, 10.931], [-14.731, -7.368, 10.932], [-20.882, -11.273, 10.934], [-6.187, -0.444, 10.933], [-12.333, -4.352, 10.93], [-18.48, -8.256, 10.934], [-24.624, -12.155, 10.94], [-7.907, 0.439, 11.701], [-14.055, -3.47, 11.696], [-20.204, -7.375, 11.701], [-26.348, -11.273, 11.706], [-5.157, -0.532, 11.683], [-11.302, -4.44, 11.68], [-17.45, -8.345, 11.683], [-23.596, -12.246, 11.694], [-2.371, -1.487, 11.704], [-8.514, -5.395, 11.7], [-14.663, -9.303, 11.707], [-20.813, -13.207, 11.715], [-2.082, 1.415, 11.683], [-8.225, -2.492, 11.682], [-14.372, -6.4, 11.682], [-20.522, -10.305, 11.684], [-2.765, 2.5, 11.729], [-8.907, -1.407, 11.728], [-15.054, -5.314, 11.728], [-21.204, -9.219, 11.732], [-4.465, -1.611, 11.728], [-10.61, -5.519, 11.726], [-16.758, -9.425, 11.728], [-22.905, -13.326, 11.734], [-1.031, 1.299, 12.418], [-7.173, -2.608, 12.416], [-13.319, -6.515, 12.416], [-19.468, -10.42, 12.416], [-4.815, 0.469, 12.418], [-10.958, -3.439, 12.413], [-17.106, -7.345, 12.419], [-23.255, -11.25, 12.435], [-7.348, 0.069, 13.731], [-13.489, -3.841, 13.721], [-19.643, -7.745, 13.728], [-25.801, -11.64, 13.738], [-2.475, -0.826, 13.733], [-8.612, -4.738, 13.729], [-14.756, -8.639, 13.739], [-20.909, -12.539, 13.748], [-4.221, 0.118, 14.315], [-10.36, -3.799, 14.302], [-16.511, -7.707, 14.315], [-22.665, -11.602, 14.346], [-1.438, -0.852, 14.524], [-7.571, -4.768, 14.515], [-13.713, -8.674, 14.522], [-19.866, -12.571, 14.53], [-7.238, -1.918, 14.306], [-13.389, -5.828, 14.306], [-19.541, -9.73, 14.306], [-25.687, -13.622, 14.309], [-6.937, 1.023, 14.52], [-13.078, -2.89, 14.51], [-19.23, -6.792, 14.515], [-25.39, -10.687, 14.53], [-5.156, -1.785, 14.582], [-11.295, -5.697, 14.577], [-17.448, -9.6, 14.581], [-23.608, -13.495, 14.59], [-3.218, 1.958, 14.591], [-9.354, -1.962, 14.577], [-15.499, -5.869, 14.579], [-21.651, -9.764, 14.594], [-5.887, 0.883, 15.206], [-12.026, -3.033, 15.195], [-18.177, -6.934, 15.197], [-24.341, -10.827, 15.215], [-1.129, 0.163, 15.208], [-7.252, -3.757, 15.199], [-13.386, -7.662, 15.201], [-19.54, -11.556, 15.205], [-31.318, -12.962, 18.127], [-26.743, -12.418, 18.111], [-24.646, -7.982, 18.091], [-20.082, -7.366, 18.143], [-18.011, -2.88, 18.179], [-13.42, -2.334, 18.17], [-33.443, -17.381, 18.168], [-31.232, -15.699, 19.635], [-29.13, -11.275, 19.616], [-24.558, -10.732, 19.594], [-22.505, -6.256, 19.61], [-17.937, -5.652, 19.656], [-15.826, -1.185, 19.666], [-35.838, -16.238, 19.66], [-33.804, -14.507, 22.117], [-29.229, -13.949, 22.117], [-27.134, -9.487, 22.117], [-22.559, -8.929, 22.117], [-20.464, -4.467, 22.117], [-15.888, -3.909, 22.117], [-11.313, -3.352, 22.117], [-31.58, -12.834, 23.73], [-27.005, -12.276, 23.73], [-24.91, -7.814, 23.73], [-20.335, -7.256, 23.73], [-18.24, -2.794, 23.73], [-13.665, -2.236, 23.73], [-33.675, -17.296, 23.73], [-31.452, -15.623, 26.128], [-29.357, -11.16, 26.128], [-24.782, -10.603, 26.128], [-22.687, -6.14, 26.128], [-18.112, -5.583, 26.128], [-16.017, -1.12, 26.128], [-36.027, -16.18, 26.128], [-33.804, -14.507, 27.741], [-29.229, -13.949, 27.741], [-27.134, -9.487, 27.741], [-22.559, -8.929, 27.741], [-20.464, -4.467, 27.741], [-15.888, -3.909, 27.741], [-11.313, -3.352, 27.741]]}, "structure_relaxed_by_DFT": {"cell_angstrom": [[-2.48, 3.904, 0.0], [-24.586, -15.618, 0.0], [0.0, 0.0, 33.241]], "elements": ["O", "O", "O", "O", "O", "O", "O", "O", "Mg", "Mg", "Mg", "Mg", "C", "C", "C", "C", "Mg", "Mg", "Mg", "Mg", "O", "O", "O", "O", "C", "C", "C", "C", "O", "O", "O", "O", "O", "O", "O", "O", "O", "O", "O", "O", "O", "O", "O", "O", "O", "O", "O", "O", "Mg", "Mg", "Mg", "Mg", "C", "C", "C", "C", "Mg", "Mg", "Mg", "Mg", "C", "C", "C", "C", "O", "O", "O", "O", "O", "O", "O", "O", "O", "O", "O", "O", "O", "O", "O", "O", "O", "O", "O", "O", "O", "O", "O", "O", "Mg", "Mg", "Mg", "Mg", "C", "C", "C", "C", "Mg", "Mg", "Mg", "Mg", "C", "C", "C", "C", "O", "O", "O", "O", "O", "O", "O", "O", "O", "O", "O", "O", "O", "O", "O", "O", "O", "O", "O", "O", "O", "O", "O", "O", "Mg", "Mg", "Mg", "Mg", "C", "C", "C", "C", "Mg", "Mg", "Mg", "Mg", "C", "C", "C", "C", "O", "O", "O", "O", "O", "O", "O", "O", "O", "O", "O", "O", "O", "O", "O", "O", "Bi", "Bi", "Bi", "Bi", "Bi", "Bi", "Bi", "Bi", "Bi", "Bi", "Bi", "Bi", "Bi", "Bi", "Bi", "Bi", "Bi", "Bi", "Bi", "Bi", "Bi", "Bi", "Bi", "Bi", "Bi", "Bi", "Bi", "Bi", "Bi", "Bi", "Bi", "Bi", "Bi", "Bi", "Bi", "Bi", "Bi", "Bi", "Bi", "Bi", "Bi", "Bi"], "positions_angstrom": [[-5.08, 0.361, 5.5], [-11.227, -3.544, 5.5], [-17.373, -7.448, 5.5], [-23.52, -11.353, 5.5], [-1.242, 1.107, 5.5], [-7.388, -2.798, 5.5], [-13.534, -6.702, 5.5], [-19.681, -10.607, 5.5], [-6.741, 1.158, 6.334], [-12.888, -2.746, 6.334], [-19.034, -6.651, 6.334], [-25.18, -10.555, 6.334], [-4.025, 0.232, 6.169], [-10.171, -3.673, 6.169], [-16.318, -7.577, 6.169], [-22.464, -11.482, 6.169], [-1.225, -0.736, 6.333], [-7.371, -4.64, 6.333], [-13.518, -8.545, 6.333], [-19.664, -12.449, 6.333], [-7.746, -0.684, 6.12], [-13.892, -4.589, 6.12], [-20.038, -8.493, 6.12], [-26.185, -12.398, 6.12], [-7.056, -1.788, 6.169], [-13.202, -5.692, 6.169], [-19.348, -9.597, 6.169], [-25.495, -13.501, 6.169], [-3.32, -0.862, 6.12], [-9.466, -4.767, 6.12], [-15.612, -8.671, 6.12], [-21.759, -12.576, 6.12], [-6.007, -1.824, 6.952], [-12.153, -5.728, 6.952], [-18.299, -9.633, 6.952], [-24.446, -13.537, 6.952], [-3.612, 1.196, 6.953], [-9.758, -2.708, 6.953], [-15.904, -6.612, 6.953], [-22.051, -10.517, 6.953], [-1.302, -0.053, 8.246], [-7.448, -3.957, 8.246], [-13.595, -7.862, 8.246], [-19.741, -11.766, 8.246], [-6.155, 0.797, 8.247], [-12.302, -3.108, 8.247], [-18.448, -7.012, 8.247], [-24.594, -10.917, 8.247], [-3.045, 0.823, 8.938], [-9.191, -3.082, 8.938], [-15.338, -6.986, 8.938], [-21.484, -10.891, 8.938], [-0.252, -0.156, 8.981], [-6.398, -4.06, 8.981], [-12.545, -7.964, 8.981], [-18.691, -11.869, 8.981], [-6.103, -1.153, 8.938], [-12.25, -5.058, 8.938], [-18.396, -8.962, 8.938], [-24.542, -12.867, 8.938], [-5.802, 1.791, 8.982], [-11.948, -2.114, 8.982], [-18.094, -6.018, 8.982], [-24.241, -9.923, 8.982], [-4.01, -1.031, 8.958], [-10.156, -4.935, 8.958], [-16.303, -8.84, 8.958], [-22.449, -12.744, 8.958], [-2.045, 2.665, 8.958], [-8.191, -1.239, 8.958], [-14.338, -5.144, 8.958], [-20.484, -9.048, 8.958], [-4.763, 1.694, 9.723], [-10.909, -2.211, 9.723], [-17.055, -6.115, 9.723], [-23.202, -10.02, 9.723], [-6.044, -3.079, 9.723], [-12.191, -6.983, 9.723], [-18.337, -10.888, 9.723], [-24.483, -14.792, 9.723], [-2.441, 0.448, 10.922], [-8.581, -3.46, 10.913], [-14.726, -7.366, 10.918], [-20.879, -11.267, 10.925], [-6.191, -0.438, 10.918], [-12.334, -4.345, 10.911], [-18.478, -8.245, 10.925], [-24.63, -12.148, 10.931], [-7.91, 0.441, 11.705], [-14.054, -3.466, 11.699], [-20.205, -7.366, 11.712], [-26.356, -11.268, 11.719], [-5.16, -0.531, 11.673], [-11.299, -4.436, 11.66], [-17.445, -8.337, 11.677], [-23.6, -12.241, 11.688], [-2.379, -1.486, 11.709], [-8.516, -5.391, 11.696], [-14.663, -9.296, 11.714], [-20.819, -13.202, 11.724], [-2.089, 1.422, 11.677], [-8.227, -2.486, 11.665], [-14.369, -6.39, 11.666], [-20.524, -10.292, 11.676], [-2.776, 2.507, 11.708], [-8.911, -1.4, 11.694], [-15.055, -5.305, 11.697], [-21.21, -9.207, 11.709], [-4.468, -1.612, 11.701], [-10.609, -5.518, 11.693], [-16.755, -9.42, 11.708], [-22.908, -13.324, 11.714], [-1.046, 1.312, 12.42], [-7.181, -2.597, 12.405], [-13.318, -6.497, 12.4], [-19.474, -10.399, 12.412], [-4.82, 0.462, 12.415], [-10.952, -3.439, 12.394], [-17.097, -7.342, 12.415], [-23.257, -11.25, 12.432], [-7.361, 0.055, 13.699], [-13.479, -3.842, 13.686], [-19.642, -7.728, 13.711], [-25.816, -11.638, 13.72], [-2.503, -0.822, 13.701], [-8.621, -4.721, 13.686], [-14.75, -8.605, 13.707], [-20.922, -12.518, 13.716], [-4.234, 0.101, 14.341], [-10.356, -3.804, 14.3], [-16.499, -7.695, 14.341], [-22.668, -11.603, 14.375], [-1.464, -0.852, 14.491], [-7.578, -4.765, 14.471], [-13.698, -8.65, 14.482], [-19.876, -12.552, 14.498], [-7.263, -1.912, 14.323], [-13.391, -5.81, 14.315], [-19.559, -9.701, 14.327], [-25.721, -13.602, 14.341], [-6.956, 1.018, 14.483], [-13.067, -2.877, 14.463], [-19.227, -6.759, 14.484], [-25.405, -10.671, 14.5], [-5.181, -1.792, 14.528], [-11.289, -5.687, 14.514], [-17.458, -9.574, 14.544], [-23.636, -13.485, 14.554], [-3.246, 1.956, 14.552], [-9.366, -1.962, 14.509], [-15.489, -5.848, 14.519], [-21.662, -9.747, 14.554], [-5.906, 0.888, 15.167], [-12.012, -3.007, 15.14], [-18.162, -6.876, 15.146], [-24.346, -10.791, 15.167], [-1.15, 0.166, 15.166], [-7.253, -3.762, 15.161], [-13.357, -7.645, 15.163], [-19.546, -11.538, 15.17], [-31.288, -12.85, 17.94], [-26.681, -12.408, 17.93], [-24.639, -7.966, 17.9], [-20.072, -7.431, 17.972], [-18.018, -2.981, 17.987], [-13.429, -2.329, 18.059], [-33.39, -17.354, 17.997], [-31.198, -15.592, 19.487], [-29.072, -11.238, 19.486], [-24.528, -10.699, 19.459], [-22.496, -6.311, 19.488], [-17.925, -5.736, 19.528], [-15.87, -1.231, 19.547], [-35.794, -16.204, 19.532], [-33.765, -14.526, 21.86], [-29.19, -13.968, 21.86], [-27.095, -9.506, 21.86], [-22.52, -8.948, 21.86], [-20.425, -4.486, 21.86], [-15.85, -3.928, 21.86], [-11.275, -3.37, 21.86], [-31.542, -12.852, 23.473], [-26.967, -12.295, 23.473], [-24.872, -7.832, 23.473], [-20.297, -7.275, 23.473], [-18.202, -2.812, 23.473], [-13.627, -2.255, 23.473], [-33.637, -17.315, 23.473], [-31.414, -15.641, 25.871], [-29.319, -11.179, 25.871], [-24.744, -10.621, 25.871], [-22.648, -6.159, 25.871], [-18.073, -5.601, 25.871], [-15.978, -1.139, 25.871], [-35.989, -16.199, 25.871], [-33.765, -14.526, 27.484], [-29.19, -13.968, 27.484], [-27.095, -9.506, 27.484], [-22.52, -8.948, 27.484], [-20.425, -4.486, 27.484], [-15.85, -3.928, 27.484], [-11.275, -3.37, 27.484]]}, "run_times": ["search of a film's placings with PET-MAD (202 atoms): 192 s on 16 vCPUs (AMD EPYC).", "r²SCAN+rVV10 relaxation of a slab, 5 runs (42 to 202 atoms): 41 to 793 s each on 16 vCPUs (AMD EPYC, Intel Xeon).", "r²SCAN+rVV10 levels of a slab (202 atoms): 172 s on 16 vCPUs (AMD EPYC)."]}